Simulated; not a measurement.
{"formula": "CaAlSiN3", "space_group": "Cc", "property": "the gap's shift by zero-point motion and by warming, and its slope", "method": {"name": "the gap with temperature, starting from the crystal as relaxed in r²SCAN", "program": "VASP 6.6.1; our DFT code; the learned potential PET-OMAD; the learned potential PET-MAD", "settings": {"functional": "r2SCAN"}, "run_in": "r²SCAN", "by_quantity": ["band gap: r²SCAN's gap plus its shift to 300 K, by r²SCAN's harmonic phonons, and in part a learned potential's expansion of a structure that it relaxed and DFT didn't", "slope of the gap with temperature, zero-point shift of the gap: r²SCAN's harmonic phonons, and in part a learned potential's expansion of a structure that it relaxed and DFT didn't"], "in_general": "Second-order perturbation theory (Allen, Heine and Cardona, non-adiabatic) shifts the ground state's band edges by PBEsol's or r²SCAN's harmonic phonons, corrected for long polar waves. Thermal expansion comes from a learned potential, which relaxes the crystal itself, and its effect from the ground state's method. Anharmonicity, spin–orbit coupling and excitons are omitted. PBE's zero-point shifts mostly lie within 25% of measured ones (Miglio and others, 2020), and slopes are usually too gentle. A run that names no functional takes r²SCAN where the tool allows that for the crystal, and otherwise PBEsol. In our tests on 15 crystals, r²SCAN's zero-point shifts were 40% over measured ones at the median. PBEsol's shifts are ABINIT's or Quantum ESPRESSO 7.5's, with our own pseudopotentials. r²SCAN's are VASP's, from displaced supercells. Our scripts join the sums and work out α, the expansion, supercells' force constants and, outside ABINIT, the longest waves.", "caveats": ["Al and Si are usually mixed on one site. Here they are ordered, in Cc."]}, "caution": "Some of these results are doubtful; see the notes after them.", "values": {"zero-point_shift_of_the_gap_with_r²SCAN's_phonons_in_meV": -372, "shift_of_the_gap_at_300_K_from_the_static_crystal's_with_r²SCAN's_phonons_in_meV": -415, "change_of_the_gap_with_temperature_near_300_K_with_r²SCAN's_phonons_in_meV/K": -0.313, "change_of_the_gap_with_temperature_near_300_K_at_a_fixed_lattice_with_r²SCAN's_phonons_in_meV/K": -0.305, "zero-point_shift_of_the_gap_at_a_fixed_lattice_with_r²SCAN's_phonons_in_meV": -369, "shift_of_the_gap_at_300_K_at_a_fixed_lattice_with_r²SCAN's_phonons_in_meV": -411, "band_gap_at_300_K_with_r²SCAN's_phonons_in_eV": 3.41, "Fröhlich_coupling_α_of_the_more_strongly_coupled_carrier_with_r²SCAN's_phonons": 2.7}, "structure": {"cell": {"a": 9.85, "b": 5.648, "c": 5.041, "beta": 90.12}, "sites": [["Ca", "4a", 0, 0.1874, 0], ["Al", "4a", 0.1765, 0.3407, 0.4675], ["Si", "4a", 0.3278, 0.1569, 0.9725], ["N", "4a", -0.0051, 0.2535, 0.5072], ["N", "4a", 0.2164, 0.3604, 0.1046], ["N", "4a", 0.2921, 0.1157, 0.6307]], "relaxed_in": "r²SCAN", "starting_structure": "a guess, made by putting its elements into the structure of NaSi2N3 from the Materials Project"}, "notes_on_the_results": {"notes": ["The gap with temperature, by the non-adiabatic theory of Allen, Heine and Cardona in VASP, with r²SCAN's electrons and harmonic phonons in the ground state's own cell. Between the ground state's band edges this calculation has a gap of 3.83 eV.", "At a fixed lattice, zero-point motion moves the valence edge (at a point near k = (0, 0, 0.17)) by +219 meV and the conduction edge (at Γ) by −150, and so the gap by −369. At 300 K these are +245, −166 and −411 meV.", "For comparison, the long-range field of polar phonons alone would bind a hole by 218 meV (α = 2.7, with ⟨√m⟩² = 2.2 electron masses), and an electron by 157 meV (α = 1.9, with ⟨√m⟩² = 1.2 electron masses). That is Fröhlich's αħω, with ε∞ = 4.4, ε₀ = 10.7 and a mean polar phonon of 82 meV. The Born charges and ε∞ are by perturbation theory in our DFT code, with r²SCAN.", "The phonons' mean energy is 61 meV. The atoms' root mean square displacements along one axis at 0 and 300 K are, in pm: N 5.2 and 6.8; Al 4.2 and 5.8; Si 3.9 and 5.3; Ca 4.7 and 7.9.", "The thermal expansion is by the quasi-harmonic approximation to first order, in the learned potential PET-OMAD, on a structure that the potential relaxed and DFT didn't. Put on the ground state's own cell, it changes the volume by +0.83% at 0 K and +1.02% at 300 K, by which temperature it has changed a by +0.46%, b by +0.19% and c by +0.36%. In r²SCAN that moves the gap by −3 and −4 meV, with a slope of −0.008 meV/K near 300 K. A second learned potential, PET-MAD, gives its own expansion, likewise of a structure that it relaxed, by which the gap in r²SCAN moves by −3 and −4 meV, with a slope of −0.007 meV/K. Such potentials' expansions are typically 10 to 20% off measurement, and they often err on which axis expands more.", "In all, the gap lies −372 meV from the static crystal's at 0 K, and −415 meV at 300 K. Near 300 K it changes by −0.313 meV/K: −0.305 by vibrations and −0.008 by expansion. With r²SCAN's static gap of 3.82 eV, that leaves 3.41 eV at 300 K.", "The phonons were calculated in one supercell, of 96 atoms and with one wave vector for its electrons, and interpolated to a mesh of 14×14×14, with a correction for longer polar waves. Halving that mesh moves the shifts at 0 and 300 K by 6 and 5 meV, and the slope by 0.01 meV/K. The sum's broadening, of 20 meV, makes the polar phonons' part of the slope a tenth or two too steep. The interpolation has the atoms' dipoles but not their quadrupoles, which overstates the piezoelectric coupling to sound, and can steepen the gap's fall by a few hundredths of a meV/K."], "on_the_method": {"caveats": ["A second learned potential, PET-MAD, gives its own expansion, likewise of a structure that it relaxed, by which the gap in r²SCAN moves by −3 and −4 meV, with a slope of −0.007 meV/K. Such potentials' expansions are typically 10 to 20% off measurement, and they often err on which axis expands more."]}}, "run_times": {"this_calculation": ["Our DFT code, r²SCAN single point, 8 runs (12 atoms): from 5 s (72 k-points) to 14 s (256 k-points) on 4 vCPUs (AMD EPYC), summing to 87 s.", "Our DFT code, r²SCAN DFPT permittivity and Born charges with their ground state (12 atoms, 72 k-points, further k-points of its own for the field's response): 9 s on 16 vCPUs (Intel Xeon).", "The learned potential PET-OMAD, relaxation, and quasi-harmonic phonons in supercells (12-atom unit cell): 3.0 min on 4 vCPUs (Intel Xeon).", "Our DFT code, r²SCAN single point with band energies, 8 runs (12 atoms, 72 k-points): from 5 s (bands at 1 k-point) to 15 s (bands at 66 k-points) on 4 vCPUs (AMD EPYC), summing to 95 s.", "The learned potential PET-MAD, relaxation, and quasi-harmonic phonons in supercells (12-atom unit cell): 4.2 min on 4 vCPUs (Intel Xeon)."]}}